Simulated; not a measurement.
{"material": "Mn₅Ge₃ on β-Ga₂O₃(100)", "family": "contacts to zinc oxide and gallium oxide", "design": {"semiconductor": "beta-Ga2O3", "face": "(100)", "contact": "Mn5Ge3"}, "method": "Our DFT code. The contact is strained by up to 7% to fit the semiconductor's face, in up to eight orientations. For each, the learned potential PET-MAD searches where the two crystals end and how their outer atoms lie. Cells are ranked by its interface energy plus its energy for straining 1 nm of the contact. The lowest four, of those within 0.4 J/m² of the lowest, are relaxed in r²SCAN with PAW at 480 eV. Each alternates semiconductor and contact, with no vacuum and two interfaces, which are searched separately. Unless the face is polar, its barrier is the mean of the two. The electrostatic potential in the semiconductor's middle places the bulk's HSE06 band edges against r²SCAN's Fermi level, and the result is the mean over the cells. A cell's k-mesh is shifted to leave out the zone's centre and its other high-symmetry points, so that r²SCAN's narrow gap holds the Fermi level back less. VASP supplied the edges' small steps from the k-mesh to the true extrema, and the valence edge's rise by spin–orbit coupling.", "check_against_measurements": {"summary": "This method failed its comparison with measurements on such contacts. Against published electron barriers of 28 contacts on ZnO and β-Ga₂O₃, it was 0.57 eV off (root mean square), and 0.28 eV too low on average. The difference between two contacts was 0.75 eV off, which is worse than the 0.25 eV of predicting none, as it makes barriers vary with the metal far more than measured ones do. Compounds and interface energies are unchecked. That comparison came before the search was made to favour stoichiometric faces, and a rerun of most of its cases was still worse than predicting none. The calculated gaps of ZnO and β-Ga₂O₃ are only 2.50 and 4.19 eV, against a measured 3.35 (as quoted in Allen's thesis, University of Canterbury, 2008) and 4.88 (as quoted by Mock et al., Physical Review B 96, 245205, 2017), so hole barriers are probably too low. So these values are this method's, and aren't known to be a real contact's.", "properties": {}}, "no_result": "2 of its 2 cells gave no result, as their electrons didn't reach self-consistency, their distances or energies were impossible, or their runs were lost.", "run_times": ["structure search with the learned potential PET-MAD, 3 runs (232 to 233 atoms): 1,191 to 1,553 s each on 16 vCPUs (AMD EPYC)."]}